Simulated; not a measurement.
{"formula": "LiCoO2", "space_group": "R-3m", "property": "a first look at the phonon spectrum and its stability", "method": {"name": "harmonic phonons in a learned potential, starting from the crystal as relaxed in r²SCAN+U (U = 2.3 eV on Co)", "program": "the learned potential PET-OMAD", "settings": {"potential": "PET-OMAD"}, "run_in": "PET-OMAD", "by_quantity": ["standard entropy: PET-OMAD, harmonic, on a structure that the potential relaxed and DFT didn't, at 298 K", "heat capacity: PET-OMAD, harmonic, at constant volume, on a structure that the potential relaxed and DFT didn't, at 298 K", "highest phonon at Γ without LO–TO splitting: PET-OMAD, harmonic, on a structure that the potential relaxed and DFT didn't"], "in_general": "The potential, and not DFT, relaxes the crystal. Force constants come from moving each atom in a supercell. A potential has no electric fields or spins, so the LO–TO splitting is missing. In PET-MAD, 14 of 217 non-magnetic crystals known at room temperature have imaginary modes, and nine in ten of the stable ones' entropies lie within 8% of measured ones (CRC Handbook; Robie and Hemingway, 1995). The potential gives the forces, and no DFT is run. Our own scripts relax the crystal, and find the force constants and frequencies at the calculated wavevectors. phonopy interpolates, and the scripts sum over its modes."}, "notes": ["Dispersion: every mode's frequency in cm⁻¹ along three lines from Γ, in the reciprocal axes of the conventional cell, up to the wave that doubles the primitive cell. A point with * is interpolated."], "values": {"has_no_imaginary_phonon_by_a_learned_potential": true, "lowest_optical_phonon_at_Γ_(negative_if_imaginary)_by_a_learned_potential_in_cm⁻¹": 246, "highest_phonon_at_Γ_without_the_LO_shift_by_a_learned_potential_in_cm⁻¹": 594, "lowest_phonon_among_the_waves_that_double_the_cell_(negative_if_imaginary)_by_a_learned_potential_in_cm⁻¹": 77, "most_imaginary_phonon_(negative_or_0_if_there_is_none)_by_a_learned_potential_in_cm⁻¹": 0, "top_of_the_phonon_spectrum_by_a_learned_potential_in_cm⁻¹": 610, "mean_phonon_frequency_by_a_learned_potential_in_cm⁻¹": 409, "ratio_of_the_lowest_phonon_gap's_upper_edge_to_its_lower_(1_if_there_is_no_gap)_by_a_learned_potential": 1, "zero-point_energy_by_a_learned_potential_in_meV_per_atom": 76.0, "vibrational_entropy_at_298_K_by_a_learned_potential_in_J/(K·mol_of_atoms)": 13.5, "harmonic_heat_capacity_at_298_K_by_a_learned_potential_in_J/(K·mol_of_atoms)": 18.0}, "structure": {"cell": {"a": 2.807, "c": 14.002}, "sites": [["Li", "3a", 0, 0, 0], ["Co", "3b", 0, 0, 0.5], ["O", "6c", 0, 0, 0.2398]], "relaxed_in": "r²SCAN+U (U = 2.3 eV on Co)", "starting_structure": "a measured one from the Crystallography Open Database"}, "notes_on_the_results": {"notes": ["Harmonic phonons in the learned potential PET-OMAD, which learned PBEsol, from moving each atom in a supercell at least 11 Å across. The potential itself relaxed the crystal, to 7.89 Å³ per atom, and every value here is for that structure, which DFT didn't relax. The potential has no electric fields, so a polar insulator's LO–TO splitting is missing, and the top of its spectrum may be too low.", "Stability: no mode is imaginary at the wavevectors that were calculated, and the interpolation finds none between them, though it can miss a weak instability to a uniform strain.", "At Γ the optical modes are at 246 (×2), 378, 459 (×2), 519, 536 (×2) and 594 cm⁻¹. The whole spectrum's top is 610 cm⁻¹.", "On the zone's boundary, where a wave doubles the cell, the lowest mode at each point is 77 cm⁻¹ at q = (0, 0, 3/2), 247 cm⁻¹ at q = (0, 1/2, 1) and 266 cm⁻¹ at q = (1/2, 0, 1/2). The softest has 66% of its kinetic energy on Co and 34% on O, and moves the atoms mostly perpendicular to c. Here q is in the reciprocal axes of the conventional cell.", "The spectrum has no gap wider than 6 cm⁻¹.", "The mean frequency is 409 cm⁻¹. By element it is 337 for Li, 348 for Co and 475 for O. At 298 K the root-mean-square displacement along one axis, averaged over all directions, is 0.112 Å for Li, 0.052 Å for Co and 0.066 Å for O.", "The zero-point energy is 76.0 meV per atom, and the vibrational free energy, with it, is 60 meV per atom at 298 K, −6 at 600 K and −150 at 1000 K. At 298 K the entropy is 13.5 and the heat capacity at constant volume 18.0 J/(K·mol of atoms), which is 72% of 3R. These leave out anharmonicity, thermal expansion and any part of the electrons or spins.", "Along (ζ, 0, 0), ζ = 0: 0 (×3), 246 (×2), 378, 459 (×2), 519, 536 (×2), 594; ζ = 3/8*: 226, 255, 278, 357, 387, 397, 460, 467, 521, 526, 543, 590; ζ = 3/4: 161, 190, 258, 281, 336, 389, 479, 485, 509, 520, 554, 578; ζ = 9/8*: 107, 133, 164, 235, 275, 428, 467, 478, 518, 529, 562, 587; ζ = 3/2: 247, 276, 304, 346, 379, 433, 443, 470, 528, 533, 542, 567.", "Along (ζ, ζ, 0), ζ = 0: as above; ζ = 1/6*: 158, 218, 283, 318, 352, 359, 466, 499, 507, 525, 559, 591; ζ = 1/4: 234, 305, 341, 352, 365, 420, 454, 491, 515, 519, 523, 572; ζ = 1/3*: 252, 345, 348, 350, 413, 415, 465, 467, 486, 521, 532, 569; ζ = 1/2: 247, 276, 304, 346, 379, 433, 443, 470, 528, 533, 542, 567.", "Along (0, 0, ζ), ζ = 0: as above; ζ = 3/8*: 28 (×2), 65, 244 (×2), 397, 459 (×2), 517, 536 (×2), 596; ζ = 3/4*: 53 (×2), 118, 239 (×2), 438, 460 (×2), 518, 536 (×2), 599; ζ = 9/8*: 70 (×2), 152, 233 (×2), 460 (×2), 467, 534, 536 (×2), 596; ζ = 3/2: 77 (×2), 164, 230 (×2), 461 (×2), 473, 536 (×2), 551, 589."]}, "run_times": {"this_calculation": ["The learned potential PET-OMAD, relaxation, and finite-displacement phonons in a supercell (128 atoms, 24 displacements): 14 s on 4 vCPUs (AMD EPYC).", "phonopy, phonon spectrum and thermal properties from given force constants (4 atoms): 2 s on 4 vCPUs (AMD EPYC).", "phonopy, phonon dispersion from given force constants (4 atoms): 2 s on 4 vCPUs (AMD EPYC).", "Together these used 72 vCPU-seconds."]}}